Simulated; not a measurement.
{"material": "amorphous Zr₆₇B₂₂Nb₁₁", "family": "amorphous metals", "design": {"base": "Zr", "second": "Nb", "second_percent": 11, "third": "B", "third_percent": 22, "fourth": null, "fourth_percent": 0}, "nominal_atomic_percent": {"B": 22.0, "Nb": 11.0, "Zr": 67.0}, "method": "One cell of this glass, which learned potentials quenched from the melt and DFT then relaxed. One cell's values scatter about the glass's. So fast a quench leaves more disorder than a real glass has, and the composition may really crystallise or unmix. VASP then calculated the cells in r²SCAN at one k-point, without spin. A cell counts as relaxed if no force is over 0.15 eV/Å. For the moduli, our DFT code relaxed the atoms of this cell further, to a tolerance of 0.01 eV/Å, in r²SCAN at one k-point, at VASP's volume and with spin treated as in VASP. Atoms moved by up to 0.81 Å, so the moduli are of a slightly different structure from the other values'. Our DFT code then relaxed the atoms again under each of six strains, at ±1%. A cell gives no moduli if an atom then moves by over 0.15 Å. One k-point is coarse for a metal, so a finer mesh could move the moduli either way. The moduli are Voigt's averages, an upper bound. Neighbours are counted within the mean of their solid-angle shells (but within 0.4 Å of the sum of their covalent radii for a pair of B or P with B, Si, P or Ge), and their means are over the atoms. The mean bond length is over all those pairs. The check against measurements used each kind of bond's median instead, and not this mean. The formation energy is from the elements' crystals and molecules, whose runs had their own cutoff and k-meshes, with no correction.", "check_against_measurements": {"summary": "Against measurements on amorphous metals, this method's mean error, and its root-mean-square error in a change, were: density 3% high and 9% (31 cases); Young's modulus 9% low and 17% (58 cases, and 2 with no value). Over amorphous materials of all sorts, they were 1% high and 2% for 50 bond lengths, and 1% high and 13% for 53 coordination numbers. No formation energy or thermal conductivity was compared. Magnetisations were compared almost only for alloys rich in Fe, Co and Ni. The spins start parallel, so a dilute alloy can keep a moment here and really be no ferromagnet, as Co₄₅Y₅₅ did, with 0.12 T. Moduli for which DFT relaxed the atoms under strain, as here, weren't compared with measurements. In those that were, a learned potential proposed how the atoms shift, which relaxes them less fully, and so gives stiffer values. So this record's method is probably further below measured moduli, on average, than that comparison shows.", "properties": {"density": {"bar": "missed, with an error in a change of 9%, against a bar of 5.5% and 80% for predicting no change", "least_change_taken_as_resolved": "10%"}, "Young's modulus": {"bar": "unchecked", "least_change_taken_as_resolved": "22%"}}}, "atoms_in_the_cell": {"B": 23, "Nb": 11, "Zr": 69}, "density_g_per_cm3": 6.465, "youngs_modulus_gpa": 86.107, "mean_coordination": 11.65, "mean_bond_length_angstrom": 3.007, "formation_energy_ev_per_atom": -0.099, "bulk_modulus_gpa": 107.792, "shear_modulus_gpa": 31.498, "failures": [], "structure_from_the_learned_potential": {"cubic_cell_side_angstrom": 12.512, "positions_angstrom": {"B": [[9.621, 0.012, 11.969], [8.881, 3.039, 11.09], [4.693, 0.677, 5.62], [11.354, 0.698, 7.142], [2.565, 3.867, 8.794], [10.315, 7.942, 10.366], [2.119, 8.196, 5.918], [0.744, 9.125, 6.672], [2.993, 0.038, 2.326], [5.129, 2.337, 5.833], [7.0, 7.468, 9.429], [5.002, 10.748, 0.488], [3.31, 5.534, 8.639], [0.179, 1.218, 6.264], [10.709, 4.189, 7.826], [2.26, 9.918, 6.319], [6.627, 9.68, 4.111], [11.962, 11.056, 9.689], [4.836, 7.159, 0.157], [1.445, 9.93, 0.158], [11.828, 4.798, 6.742], [11.047, 10.123, 3.409], [3.609, 4.426, 10.082]], "Nb": [[12.171, 11.539, 11.991], [11.771, 9.002, 8.548], [11.922, 9.282, 1.365], [7.518, 10.994, 8.738], [1.818, 6.871, 3.986], [8.437, 11.274, 4.168], [10.212, 11.046, 7.776], [0.089, 7.021, 6.11], [8.871, 8.408, 8.667], [12.503, 8.798, 11.124], [1.519, 3.456, 11.039]], "Zr": [[10.051, 11.628, 1.688], [1.009, 0.786, 10.136], [4.223, 9.132, 4.883], [5.183, 1.206, 0.511], [2.02, 2.019, 0.96], [3.902, 1.932, 3.619], [1.658, 7.256, 0.924], [0.647, 11.531, 7.374], [9.723, 6.04, 6.107], [7.759, 0.867, 10.525], [11.236, 7.044, 2.929], [11.342, 6.254, 8.759], [3.609, 8.917, 11.711], [0.758, 1.93, 4.016], [0.546, 11.902, 2.183], [11.51, 6.388, 11.989], [7.63, 8.913, 6.172], [10.614, 2.717, 5.909], [3.698, 11.598, 7.708], [11.332, 12.121, 4.893], [5.012, 3.971, 8.025], [0.096, 4.353, 1.177], [6.142, 11.301, 5.991], [7.54, 3.607, 5.872], [4.344, 6.767, 6.662], [6.903, 6.13, 0.808], [10.724, 9.11, 5.739], [5.004, 6.428, 10.215], [6.067, 3.744, 2.245], [8.158, 1.707, 0.925], [3.803, 4.682, 0.079], [8.553, 5.955, 10.528], [2.839, 1.921, 6.752], [6.778, 8.836, 11.275], [11.118, 3.795, 10.499], [10.584, 0.757, 9.583], [2.306, 8.18, 8.323], [9.762, 10.419, 10.754], [1.941, 4.993, 6.662], [1.61, 5.967, 10.231], [9.313, 8.15, 0.271], [9.499, 4.432, 0.603], [2.952, 9.867, 2.139], [8.864, 4.822, 3.369], [11.966, 4.644, 4.241], [6.966, 1.413, 4.192], [8.89, 8.899, 3.126], [2.644, 11.9, 4.769], [8.603, 3.366, 8.613], [7.123, 6.092, 7.565], [6.438, 3.588, 11.179], [4.304, 6.682, 2.563], [5.351, 11.664, 2.944], [6.02, 1.222, 7.801], [2.852, 11.951, 12.46], [4.803, 4.52, 4.913], [2.417, 4.386, 2.974], [0.796, 9.501, 4.254], [5.195, 11.528, 10.531], [7.407, 11.282, 0.358], [1.918, 10.573, 10.04], [5.436, 9.047, 8.463], [8.75, 0.603, 6.712], [5.998, 8.91, 1.789], [3.851, 1.914, 10.071], [10.171, 1.999, 3.079], [11.284, 1.698, 0.167], [6.79, 6.844, 4.254], [0.228, 2.864, 8.128]]}}, "structure_relaxed_by_dft": {"cubic_cell_side_angstrom": 12.479, "positions_angstrom": {"B": [[9.62, 12.448, 11.946], [8.832, 3.074, 10.971], [4.672, 0.744, 5.624], [11.228, 0.627, 7.077], [2.547, 3.791, 8.856], [10.292, 7.871, 10.365], [2.16, 8.226, 5.863], [0.776, 9.095, 6.638], [3.029, 0.058, 2.25], [5.077, 2.407, 5.816], [6.96, 7.485, 9.368], [5.047, 10.737, 0.428], [3.332, 5.429, 8.586], [0.152, 1.174, 6.285], [10.689, 4.146, 7.906], [2.301, 9.928, 6.296], [6.625, 9.651, 4.12], [11.883, 11.063, 9.574], [4.793, 7.155, 0.17], [1.465, 9.876, 0.09], [11.804, 4.811, 6.842], [11.112, 10.012, 3.352], [3.631, 4.395, 10.07]], "Nb": [[12.068, 11.445, 11.936], [11.755, 8.926, 8.525], [11.978, 9.193, 1.342], [7.481, 11.013, 8.769], [1.86, 6.81, 3.959], [8.326, 11.364, 4.053], [10.106, 10.986, 7.704], [0.223, 6.917, 6.201], [8.867, 8.384, 8.688], [12.468, 8.671, 11.089], [1.523, 3.654, 11.267]], "Zr": [[10.14, 11.637, 1.723], [0.977, 0.771, 10.149], [4.277, 9.148, 4.885], [5.201, 1.114, 0.506], [1.981, 2.013, 0.866], [3.927, 1.962, 3.583], [1.673, 7.147, 0.842], [0.606, 11.452, 7.304], [9.66, 6.038, 6.314], [7.769, 0.908, 10.501], [11.204, 7.065, 2.895], [11.297, 6.181, 8.862], [3.628, 8.957, 11.642], [0.707, 1.891, 3.967], [0.611, 11.888, 2.116], [11.469, 6.257, 11.968], [7.626, 8.981, 6.232], [10.558, 2.723, 5.97], [3.695, 11.628, 7.669], [11.257, 12.001, 4.874], [4.992, 3.88, 7.96], [12.402, 4.404, 1.422], [6.159, 11.319, 5.958], [7.489, 3.654, 5.867], [4.155, 6.722, 6.551], [6.875, 6.195, 0.859], [10.774, 8.975, 5.709], [4.987, 6.443, 10.14], [6.248, 3.65, 2.139], [8.152, 1.448, 1.032], [3.902, 4.703, 0.127], [8.463, 5.92, 10.488], [2.736, 1.886, 6.709], [6.723, 8.793, 11.293], [11.126, 3.682, 10.439], [10.558, 0.755, 9.524], [2.335, 8.215, 8.282], [9.745, 10.384, 10.653], [1.909, 4.781, 6.65], [1.615, 5.978, 10.114], [9.294, 8.136, 0.221], [9.308, 4.325, 0.545], [2.969, 9.807, 2.119], [8.909, 4.921, 3.373], [11.897, 4.664, 4.386], [6.99, 1.426, 4.245], [8.88, 9.027, 3.063], [2.666, 11.883, 4.722], [8.486, 3.459, 8.542], [6.946, 6.149, 7.473], [6.377, 3.537, 11.168], [4.256, 6.792, 2.578], [5.317, 11.63, 2.956], [6.018, 1.251, 7.77], [2.899, 11.896, 12.364], [4.864, 4.594, 4.754], [2.358, 4.322, 2.985], [0.848, 9.447, 4.206], [5.184, 11.575, 10.483], [7.504, 11.189, 0.352], [1.817, 10.508, 9.98], [5.371, 9.056, 8.441], [8.694, 0.645, 6.765], [5.965, 8.924, 1.837], [3.809, 1.893, 10.056], [10.139, 2.076, 3.083], [11.193, 1.713, 0.113], [6.917, 6.982, 4.244], [0.248, 2.837, 8.162]]}}, "run_times": ["melt and quench on the learned potential PET-MAD-S 1.6, 6 runs (97 to 103 atoms): 7,190 to 8,065 s each on 4 vCPUs (AMD EPYC).", "tight r²SCAN relaxation in our DFT code, 6 runs (97 to 103 atoms): 33 to 86 s each on 16 vCPUs (AMD EPYC, Intel Xeon).", "r²SCAN relaxations in our DFT code at a strain of each sign, 22 runs (97 to 103 atoms): 57 to 248 s each on 16 vCPUs (AMD EPYC, Intel Xeon)."]}